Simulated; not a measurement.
{"formula": "Rb3NaU2Te6", "space_group": "C2/m", "property": "magnetic ground state among collinear orders", "method": {"name": "r²SCAN+rVV10", "program": "dft", "known_error": "On compounds of Ce, Yb and the actinides in our tests, it told rightly whether a magnet has a net moment or is an antiferromagnet in 29 of 41, and gave moments to 30 of 43 that have no magnetic order. Its competing phases and elements may have used any of our builds. Put on one zero, their energies agreed within 0.13 meV per atom in nine of ten, but about one magnetic run in fifty ended in another state."}, "notes": ["The moments are spins alone, and a site's is that within a sphere whose radius is about 0.4 of its atom's shortest bond.", "A label such as Te1 counts that element's sites, in the structure's order.", "The values with spin–orbit coupling rest on a further run, with no atom moved and the spins started along c. All the others leave it out. A small change in an actinide's spin doesn't show that the coupling matters little.", "The polarisation is averaged over about 0.1 eV.", "A partly filled 5f shell has several states in r²SCAN, and a calculation can end in one that is up to 0.1 eV per atom above the lowest, with another gap and another ranking of the magnetic orders. In our tests, r²SCAN's volumes for metals with moments on uranium ran from 4% too small to 7% too large.", "The moments on uranium are the spins alone, without the orbital moment, which opposes the spin and is usually as large or larger. The real moments on uranium, and their order, may be quite different, and in many such metals they vanish.", "The ground state's two gaps alone don't show whether spin–orbit coupling has inverted the bands.", "r²SCAN+rVV10 can give a metal moments that are too large, or that the real one lacks, and can choose the wrong order."], "caution": "Some of these results are doubtful; see the notes after them.", "structure": {"cell": {"a": 7.912, "b": 13.685, "c": 8.804, "beta": 107.28}, "sites": [["Rb", "2a", 0, 0, 0], ["Rb", "4g", 0, 0.3423, 0], ["Na", "2d", 0, 0.5, 0.5], ["U", "4h", 0, 0.1675, 0.5], ["Te", "4i", 0.2149, 0, 0.6997], ["Te", "8j", 0.245, 0.3231, 0.7049]], "relaxed_in": "r²SCAN+rVV10", "starting_structure": "a calculated one from the Alexandria database"}, "values": {"magnetic_order": "ferromagnetic", "kind_of_order_is_decided_in_this_method": false, "net_moment_μB_per_formula_unit": 4.0, "magnetisation_T": 0.1, "site_moments_μB": {"U": 2.24, "Te1": -0.1, "Te2": -0.1}, "spin_polarisation_at_fermi_level_percent": 100, "whole_band_gap_of_the_insulating_spin_eV": 2.3, "with_spin_orbit": {"sizes_of_spin_moments_μB": {"U": 2.08}, "net_spin_moment_μB_per_formula_unit": 3.83}, "without_it_on_the_same_k_points": {"sizes_of_spin_moments_μB": {"U": 2.24}, "net_spin_moment_μB_per_formula_unit": 4.0}, "list_of_orders_from_another_structure_or_filling": [{"order": "spins opposed in half of the U–U pairs at 4.52 Å, none at 4.56 Å and all at 8.90 Å", "energy_meV_per_magnetic_atom": -70}, {"order": "spins opposed in half of the U–U pairs at 4.52 Å, none at 4.56 Å and none at 8.90 Å", "energy_meV_per_magnetic_atom": -70}, {"order": "spins opposed in all of the U–U pairs at 4.52 Å, all at 4.56 Å and none at 8.90 Å", "energy_meV_per_magnetic_atom": -61}, {"order": "spins opposed in all of the U–U pairs at 4.52 Å, all at 4.56 Å and all at 8.90 Å", "energy_meV_per_magnetic_atom": -61}, {"order": "parallel spins", "energy_meV_per_magnetic_atom": 0}]}, "ground_state": {"method": "r²SCAN+rVV10", "program": "dft", "energy_above_hull_meV_per_atom": 0}, "notes_on_the_results": {"notes": ["By their coarse meshes of k-points, the list's energies can be several meV off.", "The magnetic order is undecided, since an order that lay near or below parallel spins in rougher runs has no final run on this structure. The values are for the lowest that has one.", "This is the lowest state found from 13 collinear starts. The list's distances and energies, per U, are from rougher runs with fewer k-points, on the structure to which parallel spins first relaxed. With the two compared states relaxed and with the full k-points, the best other state lies 11.4 meV per U higher. The gap depends on the magnetic order: on the k-points of the final runs in r²SCAN+rVV10, an order with opposed spins at +11.4 meV per U has a gap of about 0.4 eV, where the given order has none. The list leaves out further states, from −56 up.", "Parallel spins gain 137 meV per U by a distortion that changes the crystal's symmetry, to which an opposed order led. Much of that gain may come from another filling of the f orbitals, and not from the atoms' moves.", "Another order, which lay 61 meV per U below parallel spins in the rougher runs, has no final run on this state's structure. So their lead may be smaller.", "The list is from before parallel spins gained 137 meV per U, so its differences hold much of that gain, and aren't couplings of the spins.", "It is a half-metal, with its gap in the minority spin. DFT can miss strong correlation in the 5f bands of uranium, so the real states at the Fermi level may be quite different.", "The ground state's bands, in r²SCAN+rVV10, touch or overlap only slightly, and that functional can close a real gap."]}}